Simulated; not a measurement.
{"formula": "MgZr2S4", "space_group": "P2/m", "property": "plasma frequency and Fermi velocity", "method": {"name": "r²SCAN", "program": "The DFT code and BoltzTraP2 26.3.1", "known_error": "In our tests on 28 metals, its plasma frequencies missed the measured ones by 13% in the median and were mostly too high, most of all in the magnets Fe and FeSn, at 1.7 and 2.6 times the measured."}, "notes": ["BoltzTraP2 interpolated the bands from 399 irreducible k-points. The sums over the Fermi surface are at 300 K, without spin–orbit coupling. The plasma frequency is Drude's, unscreened. All electrons are taken to have one mean free path λ, which isn't calculated. Correlations that make electrons heavier are left out."], "values": {"plasma_frequency_eV": 3.57, "rms_fermi_velocity_1e5_m_per_s": 5.24, "resistivity_times_mean_free_path_1e-16_ohm_m2": 21.4, "lowest_plasma_frequency_eV": 1.19, "highest_plasma_frequency_eV": 4.73, "resistivity_times_mean_free_path_along_best_axis_1e-16_ohm_m2": 12.7, "resistivity_times_mean_free_path_along_worst_axis_1e-16_ohm_m2": 162}, "structure": {"cell": {"a": 6.182, "b": 3.611, "c": 6.333, "beta": 90.89}, "sites": [["Mg", "1a", 0, 0, 0], ["Zr", "1c", 0, 0, 0.5], ["Zr", "1h", 0.5, 0.5, 0.5], ["S", "2m", 0.3309, 0, 0.2567], ["S", "2n", 0.1686, 0.5, 0.7557]], "relaxed_in": "r²SCAN", "starting_structure": "a calculated one from the Alexandria database"}, "ground_state": {"method": "r²SCAN", "program": "dft", "energy_above_hull_meV_per_atom": 74, "magnetic_order": "none"}, "notes_on_the_results": {"notes": ["The plasma frequency is 4.73 eV along a, 3.79 along b and 1.19 along c, with a root mean square of 3.57. On their own k-mesh, these sums have 0.36 states per eV and atom at the Fermi level.", "The resistivity times λ is 12.7 × 10⁻¹⁶ Ω m² along a, 18.0 along b and 162 along c, with a harmonic mean of 21.4."]}, "run_times": {"this_property": ["r²SCAN single point with band energies, 3 runs (7 atoms, 320 k-points): from 7 s (bands at 154 k-points) to 11 s (bands at 320 k-points) on 16 vCPUs (Intel Xeon), summing to 29 s.", "BoltzTraP2, band interpolation and Boltzmann transport, 2 runs (7 atoms, 3 bands): 3 s (154 irreducible k-points) and 3 s (399 irreducible k-points) on 4 vCPUs (AMD EPYC).", "Together these used 8.1 vCPU-minutes."]}}